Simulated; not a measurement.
{"formula": "ZnMnIn2F6", "space_group": "Fm-3m", "property": "dielectric response", "method": {"name": "r²SCAN+U (U = 1.7 eV on Mn) finite displacements for the vibrations and the Born charges, by forces and Berry phases, and HSE06 perturbation theory for the electronic permittivity, at 0 K, in its magnetic order and averaged over that order's domains", "program": "dft", "known_error": "In our tests of this method on magnetic insulators in which HSE06 gave a value, most of them with a U, the electronic permittivity was typically 5% from the measured one (12 crystals, whose mean errors reached 10%), and the static one typically 7% (15, many measured at room temperature, whose mean errors reached 21%)."}, "notes": ["Perturbation theory here doesn't take r²SCAN with spin, so the electronic permittivity is HSE06's, on the same structure.", "The indices and the reflectance, at normal incidence, hold well below the gap and above the vibrations, and the polarisability is by Clausius and Mossotti's relation.", "Tensors have x along a and y in the plane of a and b, and a Born tensor is that of the atom at its site's listed position, with a row for each direction of the field.", "The listed frequencies are harmonic, at Γ and transverse, with each degenerate set given once, and a negative one is imaginary. Stability away from Γ wasn't calculated.", "The remaining notes are on the crystal's structure and ground state.", "In our tests on five chlorides and bromides, the gap in r²SCAN with a U was up to 1.5 eV too narrow. We have tested no fluoride, whose gap may be several eV too narrow.", "r²SCAN+U can choose the wrong magnetic order, or give one to a crystal that really has none."], "structure": {"cell": {"a": 8.356}, "sites": [["Zn", "4a", 0, 0, 0], ["Mn", "4b", 0.5, 0.5, 0.5], ["In", "8c", 0.25, 0.25, 0.25], ["F", "24e", 0.2451, 0, 0]], "relaxed_in": "r²SCAN+U (U = 1.7 eV on Mn)", "starting_structure": "a calculated one from the Alexandria database"}, "values": {"static_permittivity": null, "electronic_permittivity": 3.46, "ionic_permittivity": null, "refractive_index": 1.86, "principal_refractive_indices": [1.861, 1.861, 1.861], "birefringence": 0.0, "reflectance_below_the_gap": 0.091, "electronic_polarisability_Å3_per_formula_unit": 15.7, "static_permittivity_tensor": null, "electronic_permittivity_tensor": [[3.46, 0, 0], [0, 3.46, 0], [0, 0, 3.46]], "born_charges_e": [{"site": "Zn", "mean": 2.5}, {"site": "Mn", "mean": 2.59}, {"site": "In", "mean": 2.12}, {"site": "F", "mean": -1.55, "tensor": [[-1.53, 0, 0], [0, -1.57, 0], [0, 0, -1.57]]}], "infrared_active_frequencies_cm-1": [-42, 142, 226, 371], "permittivity_that_each_adds": null, "other_optical_frequencies_cm-1": [32, 63, 136, 138, 264, 475], "highest_polar_longitudinal_frequency_cm-1": 426}, "ground_state": {"method": "r²SCAN+U", "program": "dft", "energy_above_hull_meV_per_atom": 62, "magnetic_order": "antiferromagnetic"}, "notes_on_the_results": {"notes": ["The static permittivity is too unsure to count as a result. A vibration at Γ is imaginary, at 42i cm⁻¹, so in r²SCAN+U the crystal would distort, unless zero-point motion or heat holds it. The ions' response holds only at a minimum. Moving the atoms along the vibration at 42i cm⁻¹ would lower the space group to I4mm, R3m or Imm2, or further, depending on how its components are combined. From the electrons and the real vibrations alone, the static permittivity would be 9.41. That leaves out a polar vibration that came out imaginary or at zero, so a real crystal's value may be far higher for a field along that vibration's dipole.", "The lowest optical vibration's kinetic energy is 55% F and 41% In, and the highest one's 100% F.", "The structure's symmetry forbids piezoelectricity.", "For comparison, the crystal was relaxed again and calculated wholly in PBEsol, with a U of 3.9 eV on Mn. Its volume there is 0.5% smaller. Its gap on the k-mesh is then 2.79 eV. That gives a mean electronic permittivity of 3.92 and no firm static one, with the lowest vibration at 31i cm⁻¹. That relaxation, and any run in PBEsol with phonons or Berry phases, count in this record's times, but not in its values."]}, "run_times": {"this_property": ["r²SCAN+U finite-difference Γ-point phonons with their ground state (20 atoms, 36 k-points, spin-polarised): 38 s on 16 vCPUs (AMD EPYC).", "r²SCAN+U single point with Berry-phase polarisation, 10 runs (20 atoms, 48 k-points, spin-polarised): 25 to 58 s each on 4 vCPUs (Intel Xeon), summing to 7.2 min.", "r²SCAN+U single point with Berry-phase polarisation, 3 runs (20 atoms, 48 k-points, spin-polarised): 6 to 26 s each on 16 vCPUs, summing to 41 s.", "HSE06 single point (20 atoms, 8 k-points, spin-polarised): 7 s on 16 vCPUs (AMD EPYC).", "HSE06 DFPT permittivity and Born charges with their ground state (20 atoms, 8 k-points, further k-points of its own for the field's response, spin-polarised): 2.3 min on 16 vCPUs (AMD EPYC).", "PBEsol+U single point (20 atoms, 36 k-points, spin-polarised): 10 s on 4 vCPUs (AMD EPYC).", "PBEsol+U relaxation (20 atoms, 36 k-points, spin-polarised, 5 steps): 18 s on 4 vCPUs (AMD EPYC).", "PBEsol+U relaxation (20 atoms, 150 k-points, spin-polarised, 2 steps): 10 s on 16 vCPUs (AMD EPYC).", "PBEsol+U single point with band energies, 2 runs (20 atoms, 150 k-points, spin-polarised): 9 s (bands at 24 k-points) and 15 s (bands at 65 k-points) on 16 vCPUs (AMD EPYC).", "PBEsol+U DFPT Γ-point phonons, permittivity and Born charges with their ground state (20 atoms, 64 k-points, further k-points of its own for the field's response, spin-polarised): 2.6 min on 16 vCPUs (Intel Xeon).", "Together these used 2.3 vCPU-hours."]}}